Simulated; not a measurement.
{"formula": "ZnInGaO4", "space_group": "R3m", "property": "a dopant's or impurity's charge states, levels and formation energy", "of": {"defect": "Au on Zn's site"}, "series": ["Guests on Zn's site in ZnInGaO4 (R3m)", "Au on Zn's site in different crystals"], "results": {"r²SCAN": {"method": {"name": "r²SCAN supercell at one k-point, searched from several starting structures in PBEsol, corrected for its size, and set against HSE06's band edges, with the energies of the states that are stable or nearly so from a larger supercell of 175 atoms", "program": "VASP 6.6.1 for the supercells and the alignment of the band edges, and our DFT code for the host's permittivities, gap in HSE06 and competing phases, with our own scripts for the search, the relaxations and the size correction", "known_error": "As it's run here, against 33 measured levels of 4d and 5d metals on a site (21 in Si or Ge), this method was 0.18 eV off on average, or 14% of the gap (35% at worst), and mostly too high, where guessing mid-gap is 26% off. Any that it didn't find in the gap (5) count as at its edge. That passed our mark. As it's run here, 23 levels of single acceptors were 0.20 eV from measured ones on average, or 48% of their mean depth, and mostly too deep. It gave no value for 1 more, which may be the harder ones. The tests of the method as it's run here weren't blind: the calculation, and our rules for which values count, were refined after results on those cases had been seen, though nothing was fitted to them. With earlier builds and no larger supercell, a blind test missed our pass mark on 15 acceptors, whose depths were 0.20 eV from measured ones on average (75% of the mean depth), and mostly too large. Formation energies were checked only for 8 interstitial 3d metals in Si, and were 0.43 eV (16%) from measured ones on average, and mostly too low.", "formation_energies": "They are VASP's, all lowered by 0.08 eV, which is our DFT code's difference from it on single points at a charge of +1, each with its own elements. That is because VASP's PAW files here are lighter."}, "values": {"host_band_gap_in_HSE06_eV": 3.03, "stable_charges": [2, 1, 0, -1], "transition_levels": [{"charges": "+2/+1", "above_valence_band_eV": 0.68, "below_conduction_band_eV": 2.34}, {"charges": "+1/0", "above_valence_band_eV": 2.04, "below_conduction_band_eV": 0.98}, {"charges": "0/-1", "above_valence_band_eV": 2.43, "below_conduction_band_eV": 0.6}], "formation_energy_with_fermi_level_at_valence_band_top_eV": {"+3": 1.02, "+2": 0.07, "+1": 0.75, "0": 2.79, "-1": 5.22}, "formation_energy_with_fermi_level_in_mid_gap_eV": 2.26, "growth_for_these_energies": {"favours_the_defect": "most", "chemical_potentials_from_elements_at_0_K_eV": {"Au": 0.0, "Zn": -2.18}, "in_equilibrium_with": ["the phases into which the crystal would decompose, in its place", "elemental Au", "O₂ gas at 1000 K and 1 bar", "solid ZnO from the Materials Project"]}, "unpaired_electrons": {"+2": 1, "+1": 0, "0": 1, "-1": 0}, "capture_of_a_carrier": {"charge_before": 0, "captures": "hole", "zero_phonon_line_eV": 2.04, "relaxation_energy_eV": 0.97, "mean_phonon_energy_meV": 48, "huang_rhys_factor": 20.2, "classical_barrier_to_nonradiative_capture_eV": 0.3, "emission_peak_if_radiative_eV": 1.07, "emission_width_at_300_K_eV": 0.59}}, "bader_charges": {"method": "Bader's partition of r²SCAN's density in our DFT code, on VASP's structures and spins, in units of e. They are usually much smaller than formal charges.", "by_the_cell's_charge": {"+2": {"guest": 1.26, "atom_that_it_replaces": 1.32, "nearest_neighbours": [{"element": "O", "count": 5, "mean_charge": -1.09, "in_the_perfect_crystal": -1.31}]}, "+1": {"guest": 1.13, "atom_that_it_replaces": 1.32, "nearest_neighbours": [{"element": "O", "count": 4, "mean_charge": -1.14, "in_the_perfect_crystal": -1.32}]}, "0": {"guest": 0.81, "atom_that_it_replaces": 1.32, "nearest_neighbours": [{"element": "O", "count": 5, "mean_charge": -1.22, "in_the_perfect_crystal": -1.31}]}, "−1": {"guest": 0.42, "atom_that_it_replaces": 1.32, "nearest_neighbours": [{"element": "O", "count": 2, "mean_charge": -1.19, "in_the_perfect_crystal": -1.3}]}}}, "second_code": {"method": "Our DFT code repeated the stable states in r²SCAN as single points on VASP's structures and spins, with its own PAW files and its own energies of the elements. It then searched each for a lower electronic state, with the spin free and the atoms held. The structures, the band edges, any change in a larger supercell and any hydrogen-like estimate are taken from the first calculation, so those aren't checked.", "levels_above_valence_band": {"(+2/+1)": {"VASP_eV": 0.68, "dft_eV": 0.7, "difference_as_percent_of_the_gap": 0.5}, "(+1/0)": {"VASP_eV": 2.04, "dft_eV": 2.1, "difference_as_percent_of_the_gap": 1.7}, "(0/−1)": {"VASP_eV": 2.43, "dft_eV": 2.44, "difference_as_percent_of_the_gap": 0.6}}, "formation_energy_from_the_elements_in_mid_gap": {"VASP_eV": 4.53, "dft_eV": 4.45, "difference_as_percent": -1.8}, "search_by_charge": {"+2": "It found no state more than 0.05 eV lower.", "+1": "It found no state more than 0.05 eV lower.", "0": "It found no state more than 0.05 eV lower.", "−1": "It found no state more than 0.05 eV lower."}}, "g0w0": {"method": "Our DFT code ran G₀W₀ from r²SCAN, without spin–orbit coupling, on the host's own cell, with a k-mesh of 9×9×3, and on the defect's closed shells, with the supercell's 63 sites and one k-point. A closed shell's quasiparticle gives the level with the atoms held, and our own code corrects that for the cell's size, taking its charge as a point. VASP's energy of the relaxation that follows is added where an electron leaves, and subtracted where one arrives. A level that takes several electrons at once is the mean of its steps. These levels weren't converged in the cell's size or checked against measurements, and a d or f level can depend strongly on the functional from which G₀W₀ starts.", "host's_gap_eV": 3.63, "levels": {"(+2/+1)": {"r²SCAN's_level_as_percent_of_HSE06's_gap": 23, "G₀W₀'s_level_above_its_valence_band_eV": 0.52, "as_percent_of_its_gap": 14, "steps": [{"from_charge": 1, "to_charge": 2, "G₀W₀'s_level_with_the_atoms_held_eV": 0.11, "r²SCAN's_relaxation_energy_eV": 0.39, "change_in_a_larger_supercell_eV": 0.03}]}, "(+1/0)": {"r²SCAN's_level_as_percent_of_HSE06's_gap": 68, "G₀W₀'s_level_above_its_valence_band_eV": 2.24, "as_percent_of_its_gap": 62, "steps": [{"from_charge": 1, "to_charge": 0, "G₀W₀'s_level_with_the_atoms_held_eV": 3.4, "r²SCAN's_relaxation_energy_eV": 1.11, "change_in_a_larger_supercell_eV": -0.05}]}, "(0/−1)": {"r²SCAN's_level_as_percent_of_HSE06's_gap": 80, "G₀W₀'s_level_above_its_valence_band_eV": 2.55, "as_percent_of_its_gap": 70, "steps": [{"from_charge": -1, "to_charge": 0, "G₀W₀'s_level_with_the_atoms_held_eV": 1.45, "r²SCAN's_relaxation_energy_eV": 1.0, "change_in_a_larger_supercell_eV": 0.1}]}}}}, "HSE06": {"method": {"name": "HSE06 supercell at one k-point, with the atoms relaxed from where r²SCAN left them after a search in PBEsol, and corrected for its size, with r²SCAN's changes of energy in a larger supercell of 175 atoms", "program": "Our DFT code, after the semilocal runs in VASP 6.6.1, with our own scripts for the search, the relaxations and the size correction", "known_error": "As it's run here, against 33 measured levels of 4d and 5d metals on a site (21 in Si or Ge), this method was 0.12 eV off on average, or 10% of the gap (32% at worst), and mostly too high, where guessing mid-gap is 26% off. Any that it didn't find in the gap (6) count as at its edge. That passed our mark. As it's run here, 22 levels of single acceptors were 0.12 eV from measured ones on average, or 29% of their mean depth. It gave no value for 2 more, which may be the harder ones. The tests of the method as it's run here weren't blind: the calculation, and our rules for which values count, were refined after results on those cases had been seen, though nothing was fitted to them."}, "values": {"host_band_gap_eV": 3.06, "stable_charges": [2, 1, 0, -1], "transition_levels": [{"charges": "+2/+1", "above_valence_band_eV": 0.4, "below_conduction_band_eV": 2.66}, {"charges": "+1/0", "above_valence_band_eV": 2.01, "below_conduction_band_eV": 1.04}, {"charges": "0/-1", "above_valence_band_eV": 2.43, "below_conduction_band_eV": 0.62}], "capture_of_a_carrier": {"charge_before": 0, "captures": "hole", "zero_phonon_line_eV": 2.01, "relaxation_energy_eV": 1.2, "mean_phonon_energy_meV": 51, "huang_rhys_factor": 23.6, "classical_barrier_to_nonradiative_capture_eV": 0.14, "emission_peak_if_radiative_eV": 0.81, "emission_width_at_300_K_eV": 0.67}}}, "DD-RSH-CAM": {"method": {"name": "DD-RSH-CAM supercell at one k-point, with the atoms relaxed from where r²SCAN left them after a search in PBEsol, and corrected for its size, with r²SCAN's changes of energy in a larger supercell of 175 atoms", "program": "Our DFT code, after the semilocal runs in VASP 6.6.1, with our own scripts for the search, the relaxations and the size correction", "known_error": "As it's run here, against 31 measured levels of 4d and 5d metals on a site (21 in Si or Ge), this method was 0.17 eV off on average, or 13% of the gap (32% at worst), and mostly too high, where guessing mid-gap is 25% off. Any that it didn't find in the gap (6) count as at its edge. That passed our mark. It gave no value for 2 more. As it's run here, 20 levels of single acceptors were 0.53 eV from measured ones on average, or 122% of their mean depth, and mostly too deep. We count that as a miss. It gave no value for 4 more, which may be the harder ones. The tests of the method as it's run here weren't blind: the calculation, and our rules for which values count, were refined after results on those cases had been seen, though nothing was fitted to them."}, "values": {"host_band_gap_eV": 4.49, "stable_charges": [2, 1, 0, -1], "further_charges_may_be_stable": true, "transition_levels": [{"charges": "+2/+1", "above_valence_band_eV": 1.47, "below_conduction_band_eV": 3.02}, {"charges": "+1/0", "above_valence_band_eV": 2.81, "below_conduction_band_eV": 1.68}, {"charges": "0/-1", "above_valence_band_eV": 3.51, "below_conduction_band_eV": 0.97}], "capture_of_a_carrier": {"charge_before": 0, "captures": "hole", "zero_phonon_line_eV": 2.81, "relaxation_energy_eV": 1.37, "mean_phonon_energy_meV": 52, "huang_rhys_factor": 26.5, "classical_barrier_to_nonradiative_capture_eV": 0.38, "emission_peak_if_radiative_eV": 1.44, "emission_width_at_300_K_eV": 0.72}}}}, "agreement": "The functionals r²SCAN, HSE06 and DD-RSH-CAM agree that this defect can turn positive (a donor level) or negative (an acceptor level), and that it is stable at a charge of +2, +1, 0 and −1. A level counts here however deep it is, and needn't dope the crystal. Further charges may be stable in DD-RSH-CAM. Of the levels that can be compared, (+2/+1) differs most: r²SCAN, HSE06 and DD-RSH-CAM put it 22%, 13% and 33% of the way up their gaps, and differ by 20% of the gap. These results aren't independent: the hybrids start from r²SCAN's structures and spins, or from each other's, and try no other charge, and r²SCAN takes HSE06's band edges.", "formation_energy_from_the_elements_in_mid_gap": {"about": "The guest comes from its element at 0 K, and any atom that it replaces returns to its own, so no compound limits their chemical potentials. The Fermi level is in the middle of HSE06's gap, and each method has its own lowest charge there. The elements have r²SCAN's structures and magnetic orders in each method, but for weak moments and moves worth under 0.05 eV, and any change that r²SCAN found in a larger supercell is added in each. Unless it's noted otherwise, the r²SCAN and rev-vdW-DF2 values are VASP's, shifted by our DFT code's difference from it on single points in r²SCAN. The HSE06 value comes from the same code and supercells as its levels, with no dispersion forces. The rev-vdW-DF2 value comes from single points in VASP on r²SCAN's structures and spins, at each charge within 0.5 eV of the lowest in r²SCAN. HSE06's and rev-vdW-DF2's formation energies haven't been checked against measurements.", "r²SCAN": {"program": "VASP, shifted towards our DFT code", "charge": 1, "energy_eV": 4.45}, "HSE06": {"program": "our DFT code", "charge": 1, "energy_eV": 4.74, "by_charge_with_fermi_level_at_valence_band_top_eV": {"+2": 2.81, "+1": 3.21, "0": 5.22, "−1": 7.66}}, "rev-vdW-DF2": {"program": "VASP, shifted towards our DFT code", "charge": 1, "energy_eV": 4.2}, "agreement": {"on_the_sign": "they agree", "spread_eV": 0.54, "spread_as_percent_of_the_mean_size": 12}}, "explaining_quantities": {"about": "These are for the first supercell, and the charges that came out stable, except those whose energy is only an estimate. Each functional relaxes from the last one's structure, and stops once it's predicted to gain under 8 meV more (16 in r²SCAN, after its first step), so distances may be a few hundredths of an Å off its own minimum, or still the last one's. One k-point can split bonds that should be equal, by as much as 6% for a soft centre in a narrow gap, and so a splitting of that size doesn't show a real distortion. A guest's move off its site may be false too. Orbitals are Kohn–Sham ones at the supercell's one k-point, which misses the band edges, and count from that functional's own valence-band top with no correction for the cell's charge, so they aren't transition levels. The nearest atoms needn't all be bonded.", "host_band_edges_on_r²SCAN's_structure_with_the_mean_potentials_aligned": {"r²SCAN": {"valence_band_top_eV": 0.0, "conduction_band_bottom_eV": 1.76}, "HSE06": {"valence_band_top_eV": -0.96, "conduction_band_bottom_eV": 2.07}}, "host_static_permittivity_in_r²SCAN_principal_values": [9.4, 9.4, 13.0], "r²SCAN": {"moments_and_shares": "within VASP's atomic spheres", "nearest_atoms_of_the_replaced_atom_Å": {"O": [1.97, 1.99, 1.99, 1.99]}, "by_charge": {"+2": {"nearest_atoms_Å": {"O": [2.0, 2.04, 2.05, 2.05, 2.27]}, "guest_off_its_site_Å": 0.3, "largest_move_of_a_host_atom_Å": 0.32, "the_cell's_moment_μB": 1, "moment_on_the_guest_μB": 0.22, "highest_filled_orbital": {"eV": -0.25, "percent_on_the_guest": 9}, "lowest_empty_orbital": {"eV": 0.24, "percent_on_the_guest": 27}}, "+1": {"nearest_atoms_Å": {"O": [2.02, 2.04, 2.04, 2.05, 2.51]}, "guest_off_its_site_Å": 0.42, "largest_move_of_a_host_atom_Å": 0.34, "the_cell's_moment_μB": 0, "highest_filled_orbital": {"eV": 0.19, "percent_on_the_guest": 19}, "lowest_empty_orbital": {"eV": 1.71, "percent_on_the_guest": 47}}, "0": {"nearest_atoms_Å": {"O": [2.07, 2.24, 2.26, 2.27, 2.33]}, "guest_off_its_site_Å": 0.08, "largest_move_of_a_host_atom_Å": 0.32, "the_cell's_moment_μB": 1, "moment_on_the_guest_μB": 0.49, "highest_filled_orbital": {"eV": 0.99, "percent_on_the_guest": 46}, "lowest_empty_orbital": {"eV": 1.89, "percent_on_the_guest": 54}}, "-1": {"nearest_atoms_Å": {"O": [1.98, 2.02, 2.68, 2.68]}, "guest_off_its_site_Å": 0.82, "largest_move_of_a_host_atom_Å": 0.44, "the_cell's_moment_μB": 0, "highest_filled_orbital": {"eV": 0.71, "percent_on_the_guest": 35}, "lowest_empty_orbital": {"eV": 2.83, "percent_on_the_guest": 5}}}}, "HSE06": {"moments_and_shares": "Hirshfeld's and Voronoi's, in our DFT code", "nearest_atoms_of_the_replaced_atom_Å": {"O": [1.98, 2.0, 2.0, 2.0]}, "by_charge": {"+2": {"nearest_atoms_Å": {"O": [1.99, 2.0, 2.01, 2.02, 2.25]}, "guest_off_its_site_Å": 0.32, "largest_move_of_a_host_atom_Å": 0.34, "the_cell's_moment_μB": 1, "moment_on_the_guest_μB": 0.26, "highest_filled_orbital": {"eV": -0.14, "percent_on_the_guest": 12}, "lowest_empty_orbital": {"eV": 1.58, "percent_on_the_guest": 27}}, "+1": {"nearest_atoms_Å": {"O": [2.0, 2.01, 2.01, 2.02]}, "guest_off_its_site_Å": 0.42, "largest_move_of_a_host_atom_Å": 0.37, "the_cell's_moment_μB": 0, "highest_filled_orbital": {"eV": 0.28, "percent_on_the_guest": 18}, "lowest_empty_orbital": {"eV": 3.42, "percent_on_the_guest": 42}}, "0": {"nearest_atoms_Å": {"O": [2.07, 2.23, 2.24, 2.24, 2.31]}, "guest_off_its_site_Å": 0.09, "largest_move_of_a_host_atom_Å": 0.29, "the_cell's_moment_μB": 1, "moment_on_the_guest_μB": 0.54, "highest_filled_orbital": {"eV": 1.24, "percent_on_the_guest": 38}, "lowest_empty_orbital": {"eV": 3.43, "percent_on_the_guest": 51}}, "-1": {"nearest_atoms_Å": {"O": [1.96, 2.0, 2.72, 2.72]}, "guest_off_its_site_Å": 0.84, "largest_move_of_a_host_atom_Å": 0.41, "the_cell's_moment_μB": 0, "highest_filled_orbital": {"eV": 1.06, "percent_on_the_guest": 37}, "lowest_empty_orbital": {"eV": 4.15, "percent_on_the_guest": 3}}}}, "DD-RSH-CAM": {"moments_and_shares": "Hirshfeld's and Voronoi's, in our DFT code", "nearest_atoms_of_the_replaced_atom_Å": {"O": [1.99, 2.0, 2.0, 2.0]}, "by_charge": {"+3": {"is_settled": false, "nearest_atoms_Å": {"O": [1.93, 1.98, 1.99, 2.04, 2.18]}, "guest_off_its_site_Å": 0.17, "largest_move_of_a_host_atom_Å": 0.34, "the_cell's_moment_μB": 2, "moment_on_the_guest_μB": 0.35, "highest_filled_orbital": {"eV": -0.21, "percent_on_the_guest": 0}, "lowest_empty_orbital": {"eV": 2.59, "percent_on_the_guest": 28}}, "+2": {"nearest_atoms_Å": {"O": [1.98, 1.99, 1.99, 2.04, 2.44]}, "guest_off_its_site_Å": 0.39, "largest_move_of_a_host_atom_Å": 0.33, "the_cell's_moment_μB": 1, "moment_on_the_guest_μB": 0.11, "highest_filled_orbital": {"eV": -0.04, "percent_on_the_guest": 14}, "lowest_empty_orbital": {"eV": 3.67, "percent_on_the_guest": 14}}, "+1": {"nearest_atoms_Å": {"O": [2.0, 2.0, 2.01, 2.02]}, "guest_off_its_site_Å": 0.43, "largest_move_of_a_host_atom_Å": 0.38, "the_cell's_moment_μB": 0, "highest_filled_orbital": {"eV": 0.36, "percent_on_the_guest": 17}, "lowest_empty_orbital": {"eV": 5.02, "percent_on_the_guest": 40}}, "0": {"nearest_atoms_Å": {"O": [2.08, 2.23, 2.23, 2.24, 2.3]}, "guest_off_its_site_Å": 0.09, "largest_move_of_a_host_atom_Å": 0.28, "the_cell's_moment_μB": 1, "moment_on_the_guest_μB": 0.57, "highest_filled_orbital": {"eV": 1.25, "percent_on_the_guest": 34}, "lowest_empty_orbital": {"eV": 5.12, "percent_on_the_guest": 51}}, "-1": {"nearest_atoms_Å": {"O": [1.97, 2.0, 2.76, 2.76]}, "guest_off_its_site_Å": 0.85, "largest_move_of_a_host_atom_Å": 0.38, "the_cell's_moment_μB": 0, "highest_filled_orbital": {"eV": 1.45, "percent_on_the_guest": 43}, "lowest_empty_orbital": {"eV": 5.64, "percent_on_the_guest": 3}}}}}, "structure": {"host": {"relaxed_in": "r²SCAN", "relaxed_by": "our DFT code", "cell": {"a": 3.311, "c": 25.765}, "sites": [["Zn", "3a", 0, 0, 0], ["In", "3a", 0, 0, 0.2157], ["Ga", "3a", 0, 0, 0.4317], ["O", "3a", 0, 0, 0.0977], ["O", "3a", 0, 0, 0.3553], ["O", "3a", 0, 0, 0.5074], ["O", "3a", 0, 0, 0.9235]], "starting_structure": "a calculated one from the Materials Project"}, "defect_in_r²SCAN": {"supercell_vectors_Å": [[-4.966, -8.601, 0.0], [4.966, -8.601, 0.0], [-1.655, -4.779, 8.588]], "the_16_nearest_atoms_from_the_guest_by_charge_Å": {"+2": [["O", 0.11, -0.07, -2.0], ["O", 0.35, 1.98, 0.35], ["O", -1.54, -1.3, 0.35], ["O", 0.12, -0.07, 2.05], ["O", 1.93, -1.12, 0.4], ["Ga", 0.23, 1.9, 2.41], ["Ga", -1.53, -1.15, 2.41], ["Zn", -1.47, 2.8, -0.18], ["Zn", -3.16, -0.14, -0.18], ["Ga", 1.89, -1.09, 2.39], ["Zn", 2.03, 2.81, -0.23], ["Zn", -1.42, -3.17, -0.23], ["O", -3.06, 1.76, 0.37], ["Zn", 3.55, -0.09, -0.2], ["Zn", 1.85, -3.03, -0.2], ["In", 0.2, 1.82, -3.21]], "+1": [["O", 0.2, -0.12, -2.01], ["O", 0.48, 1.95, 0.35], ["O", -1.45, -1.39, 0.35], ["O", 0.2, -0.11, 2.04], ["O", 2.14, -1.24, 0.45], ["Ga", 0.35, 1.83, 2.39], ["Ga", -1.41, -1.22, 2.39], ["Zn", -1.34, 2.73, -0.19], ["Zn", -3.04, -0.21, -0.19], ["Ga", 2.03, -1.17, 2.32], ["O", -2.95, 1.7, 0.37], ["Zn", -1.29, -3.24, -0.24], ["Zn", 2.16, 2.73, -0.24], ["Zn", 3.64, -0.18, -0.19], ["Zn", 1.97, -3.07, -0.19], ["In", 0.31, 1.75, -3.21]], "0": [["O", 0.03, -0.02, -2.07], ["O", 0.04, -0.03, 2.24], ["O", 0.07, 2.18, 0.58], ["O", -1.86, -1.16, 0.58], ["O", 1.95, -1.13, 0.58], ["Ga", 0.05, 1.93, 2.49], ["Ga", -1.65, -1.02, 2.49], ["Ga", 1.75, -1.02, 2.48], ["Zn", -1.64, 2.86, -0.08], ["Zn", -3.3, -0.02, -0.08], ["Zn", 1.76, 2.85, -0.08], ["Zn", -1.59, -2.96, -0.08], ["Zn", 3.4, -0.01, -0.07], ["Zn", 1.7, -2.94, -0.07], ["In", 1.72, -1.0, -3.05], ["In", 0.05, 1.89, -3.13]], "-1": [["O", -0.93, 0.54, -1.66], ["O", 1.41, -0.82, 1.2], ["O", -2.36, -0.69, 1.07], ["O", -0.59, 2.39, 1.07], ["In", 1.04, -0.6, -2.47], ["Zn", 1.08, -2.63, 0.44], ["Zn", 2.82, 0.38, 0.44], ["O", -0.53, 0.3, 2.94], ["O", 2.79, 0.36, -1.52], ["O", 1.08, -2.6, -1.52], ["Ga", 1.11, -0.64, 3.07], ["Zn", 1.04, 3.18, 0.42], ["Zn", -2.23, -2.49, 0.42], ["In", -2.32, -0.61, -2.71], ["In", -0.63, 2.31, -2.71], ["O", -0.61, -3.47, 1.04]]}}}, "notes": {"on all the methods": ["Charges from +3 to −1 were calculated, in a supercell of 63 atoms whose images lie 9.9 Å apart. There, at one mean-value k-point, away from Γ, VASP relaxed 81 defect structures with PBEsol, and then, with r²SCAN, the best at each charge that the defect held. A relaxation stops, often at its first step in the second functional, once it is predicted to gain under 4 meV more in the first or 8 meV in the second (16 after its first step), and that gain is counted. One that runs out of steps may have up to 50 meV left. The size correction (after Kumagai and Oba) uses a static permittivity of 9.4 to 13.0 by axis. Of the structures in PBEsol, 48 began from random distortions, at charges of +2, +1, 0 and −1. Where PBEsol left other forms near the best there, the lowest few were relaxed in r²SCAN too. Last, five in PBEsol began from the best structure of a nearby charge. That stage, with its finds carried to nearby charges, lowered the first supercell's own state by 0.10 eV at −1. Since the first supercell's size can decide between close structures, one more of them, at a charge of 0, was relaxed in r²SCAN in a larger one too. No clearly lower state came of that.", "Only the nearest neighbours are listed, so longer bonds may be left out.", "Every value leaves out spin–orbit coupling, which in r²SCAN narrows the host's gap by 0.02 eV (1%). It is strong in the 5d shell of Au, so any level or spin that involves that shell is less sure.", "The host was relaxed with its symmetry kept. On a coarser k-mesh that both codes took, VASP's gap with the supercell's PAW files differs from our DFT code's in HSE06 by −0.051 eV (−1.7%), and in DD-RSH-CAM by −0.065 eV (−1.5%). The conduction-band bottom is set by our DFT code's gap, so depths below it from VASP's cells would change by as much against VASP's own.", "DD-RSH-CAM's share of exact exchange comes from the electronic permittivity in r²SCAN, and wasn't made self-consistent. Fitted to the screening in the random-phase approximation on r²SCAN's bands, its inverse range is 1.45 Å⁻¹.", "The search can still miss a lower structure. In 91 settled defects of a random sample, twelve further random starting structures at each charge that they held lowered the least energy at some Fermi level by over 0.1 eV in 11, in r²SCAN's first supercell. The median of those falls was 0.4 eV (17% of the gap), and the largest 1.9 eV. Counting unstable charges too, 27 of 424 states fell by over 0.1 eV. This record's values include no such further random structures.", "At a charge of −1, the stage with random starts replaced the search's earlier state, for a gain of under 0.5 eV. That earlier state didn't go on to any larger supercell or hybrid, where it could be the lower. ", "To scale any error here, 0.1 eV is 3.3% of this crystal's gap in HSE06. The tests and other runs of ours that the methods' notes cite mostly used earlier builds of the programs."], "on r²SCAN": ["Aligned by the mean electrostatic potential, HSE06's valence-band top lies 0.96 eV below r²SCAN's, and its conduction-band bottom 0.32 eV above r²SCAN's, whose gap is 1.76 eV with the supercell's settings. Unless it is said below, a deep level stays put while those edges move, so its depth changes by that edge's shift.", "With r²SCAN, VASP also relaxed the states that are stable or nearly so in a larger supercell, of 175 atoms whose images lie 12.8 Å apart, and corrected them likewise. That changed their energies by −0.02 eV at +2, +0.01 eV at +1, −0.04 eV at 0 and +0.06 eV at −1. The results include those changes, while the structures and the relaxation that follows a capture are the first cell's. Any other charge takes the change of the nearest one that was repeated. Counting from the valence-band top, the first cell alone gave (+2/+1) at 0.66 eV; (+1/0) at 2.09 eV; (0/−1) at 2.32 eV. A still larger cell might move (0/−1) by up to as much again, either way.", "At a charge of +1, it has 4 O at 2.02 to 2.05 Å, where Zn had 4 O at 1.99 Å (of which 1 O is now 2.51 Å away), and lies 0.4 Å off the site. At a charge of 0, with one unpaired electron and 51% of the atoms' spin on one Au, it has 5 O at 2.07 to 2.33 Å, where Zn had 4 O at 1.99 Å. At a charge of +2, with one unpaired electron and 62% of the atoms' spin on one O and one Au, it has 5 O at 2.00 to 2.27 Å, where Zn had 4 O at 1.99 Å, and lies 0.3 Å off the site. At a charge of −1, it has 2 O at 1.98 to 2.02 Å, where Zn had 4 O at 1.99 Å (of which 2 O are now 2.68 Å away), and lies 0.8 Å off the site.", "These energies put the crystal 22 meV per atom above its competing phases of other formulas, which is within the functional's error, so it is taken as level with them, which narrows the chemical potentials' range or fixes them.", "At a charge of 0 the defect can capture a hole from the valence-band top, which frees 2.04 eV. The atoms then move, by 5.4 amu^½ Å in mass-weighted distance, and give 0.97 eV to phonons, so the emission peaks at 1.07 eV. Of that relaxation, 0.30 eV is the correction for the cell's size, mostly for the ions' polarisation beyond it. The motion and its forces are only those within the cell. By the forces that set off that motion, the phonons' mean energy is 48 meV, and so the Huang–Rhys factor is 20. That makes the band 0.51 eV wide at half its height in the cold, and 0.59 eV at 300 K. The two states' parabolas cross 0.30 eV up, which is the classical barrier to capture without light. Any error in HSE06's gap passes into these energies. Stiff modes rule the phonons' mean energy, so the Huang–Rhys factor is a lower bound. This isn't the light of a transition within Au's own d or f shells, which wasn't calculated. The hole is taken from its band's edge, though by this method it first traps itself in this crystal, by perhaps 0.25 eV, which would lower the zero-phonon line by as much. In our tests of an earlier version of this method in GaN, emission peaks were 0.15 to 0.9 eV too low, or 4 to 26% of its gap.", "Where Au has a partly filled d or f shell, its levels are less sure, since r²SCAN misplaces such a shell.", "O₂ is taken as no richer than at 1000 K and 1 bar, and all else is at 0 K.", "At a charge of +3, where it isn't stable, the last carriers may be the band's own, which only so small a cell holds near the defect. The size correction reaches 2.1 eV in the first supercell, so the energy at a charge of +3 is less sure. The level (+2/+1) lies inside r²SCAN's own valence band, and would leave the gap if it moved with that edge to HSE06's. HSE06 often makes so wide a gap too narrow, by a few tenths of an eV or, in the widest, by over 2 eV, so levels may lie further from one edge or both than is given, and one just inside the true gap may be missed. The edges' error also passes into the formation energies of charged states, and of those with a shallow or localised carrier.", "The chemical potentials rest on energies at 0 K in r²SCAN, by our DFT code, of the elements, the host and any competing phases, each relaxed within its symmetry and searched for lower magnetic states in small cells. Those phases were picked from lists of known and predicted crystals by earlier calculations and learned potentials' estimates, so one may have been missed. Unmeasured cells that seem to be only the host with a little of the guest weren't counted."], "on HSE06": ["Our DFT code then relaxed the perfect cell and five of the defect's structures in HSE06, on the same lattice. The perfect cell's atoms moved by up to 0.01 Å, which gained 0.02 eV, and the defect's structures were given the same moves beforehand. The valence-band top and the gap of 3.06 eV are HSE06's by our DFT code for the crystal's own cell, whose atoms were relaxed likewise, but on a k-mesh and with its symmetry kept. That widened the gap by 0.03 eV.", "At each structure's end our DFT code searched for a lower electronic state, with the net spin free. The atoms were held in that search, so it can miss a state that is lower only once they have moved. For the states that count it found none more than 0.03 eV lower.", "With r²SCAN, VASP also relaxed the states that are stable or nearly so in a larger supercell, of 175 atoms whose images lie 12.8 Å apart, and corrected them likewise. That changed their energies by −0.02 eV at +2, +0.01 eV at +1, −0.04 eV at 0 and +0.06 eV at −1. HSE06 wasn't run in that cell, and its energies at those charges are given the same changes. A still larger cell might move a level by up to as much again, either way. Any other charge takes the change of the nearest one that was repeated.", "As the Fermi level rises through the gap, the defect's charge goes from +2 to +1, then 0, then −1. (+2/+1) lies 0.40 eV above the valence-band top and 2.66 eV below the conduction-band bottom. (+1/0) lies 2.01 eV above the valence-band top and 1.04 eV below the conduction-band bottom. (0/−1) lies 2.43 eV above the valence-band top and 0.62 eV below the conduction-band bottom.", "Counting from the valence-band top, the study from r²SCAN's energies, in HSE06's gap of 3.03 eV on r²SCAN's structure, has (+2/+1) at 0.68 eV; (+1/0) at 2.04 eV; (0/−1) at 2.43 eV.", "At a charge of +1, it has 4 O at 2.01 Å, where Zn had 4 O at 1.99 Å (of which 1 O is now 2.52 Å away), and lies 0.4 Å off the site. At a charge of +2, with one unpaired electron and 75% of the atoms' spin on one O and one Au, it has 5 O at 1.99 to 2.25 Å, where Zn had 4 O at 1.99 Å, and lies 0.3 Å off the site. At a charge of 0, with one unpaired electron and 54% of the atoms' spin on one Au, it has 5 O at 2.07 to 2.31 Å, where Zn had 4 O at 1.99 Å. At a charge of −1, it has 2 O at 1.96 to 2.00 Å, where Zn had 4 O at 1.99 Å (of which 2 O are now 2.72 Å away), and lies 0.8 Å off the site.", "The defect's own relaxation in HSE06 gained 0.24 eV at +3, 0.10 eV at +2, 0.07 eV at +1, 0.03 eV at 0 and 0.05 eV at −1.", "At a charge of 0 the defect can capture a hole from the valence-band top, which frees 2.01 eV. The atoms then move, by 5.5 amu^½ Å in mass-weighted distance, and give 1.20 eV to phonons, so the emission peaks at 0.81 eV. Of that relaxation, 0.33 eV is the correction for the cell's size, mostly for the ions' polarisation beyond it. The motion and its forces are only those within the cell. By the forces that set off that motion, the phonons' mean energy is 51 meV, and so the Huang–Rhys factor is 24. That makes the band 0.58 eV wide at half its height in the cold, and 0.67 eV at 300 K. The two states' parabolas cross 0.14 eV up, which is the classical barrier to capture without light. Any error in HSE06's gap passes into these energies. Stiff modes rule the phonons' mean energy, so the Huang–Rhys factor is a lower bound. This isn't the light of a transition within Au's own d or f shells, which wasn't calculated. This hybrid's light, as it's calculated here, wasn't checked against measurement.", "Where Au has a partly filled d or f shell, its levels are less sure, since its starting structures and spins come from semilocal functionals, and a hybrid too can misplace such a shell.", "HSE06 often makes so wide a gap too narrow, by a few tenths of an eV or, in the widest, by over 2 eV, so levels may lie further from one edge or both than is given, and one just inside the true gap may be missed.", "The search can miss holes that are trapped on separate anions, and the hybrid was given a further start for them only where its notes say so, on one choice of atoms. So a state with several holes may lie lower than any here, by some tenths of an eV or more, which would move or add levels on the valence band's side."], "on DD-RSH-CAM": ["Our DFT code then relaxed the perfect cell and five of the defect's structures in DD-RSH-CAM, on the same lattice. The perfect cell's atoms moved by up to 0.02 Å, which gained 0.06 eV, and the defect's structures were given the same moves beforehand. The valence-band top and the gap of 4.49 eV are DD-RSH-CAM's by our DFT code for the crystal's own cell, whose atoms were relaxed likewise, but on a k-mesh and with its symmetry kept. That widened the gap by 0.06 eV. DD-RSH-CAM's share of exact exchange falls from 100% at short range to 24% at long range, which is the inverse of the crystal's electronic permittivity, and is half way between at 0.3 Å.", "A charge of +3 isn't counted, since its last carriers may belong to the host, and stay near the defect only in so small a cell. But it may be a real state of the defect.", "At each structure's end our DFT code searched for a lower electronic state, with the net spin free. The atoms were held in that search, so it can miss a state that is lower only once they have moved. For the states that count it found none more than 0.03 eV lower.", "With r²SCAN, VASP also relaxed the states that are stable or nearly so in a larger supercell, of 175 atoms whose images lie 12.8 Å apart, and corrected them likewise. That changed their energies by −0.02 eV at +2, +0.01 eV at +1, −0.04 eV at 0 and +0.06 eV at −1. DD-RSH-CAM wasn't run in that cell, and its energies at those charges are given the same changes. A still larger cell might move a level by up to as much again, either way. Any other charge takes the change of the nearest one that was repeated.", "As the Fermi level rises through the gap, the defect's charge seems to go from +3 to +2, then +1, then 0, then −1. (+3/+2) isn't settled, and came out 0.17 eV above the valence-band top and 4.31 eV below the conduction-band bottom. (+2/+1) lies 1.47 eV above the valence-band top and 3.02 eV below the conduction-band bottom. (+1/0) lies 2.81 eV above the valence-band top and 1.68 eV below the conduction-band bottom. (0/−1) lies 3.51 eV above the valence-band top and 0.97 eV below the conduction-band bottom.", "Counting from the valence-band top, the study from r²SCAN's energies, in HSE06's gap of 3.0 eV, has (+2/+1) at 0.68 eV; (+1/0) at 2.04 eV; (0/−1) at 2.43 eV. That puts (+2/+1) 2.34 eV, (+1/0) 0.98 eV and (0/−1) 0.60 eV below HSE06's conduction-band bottom.", "At a charge of +1, it has 4 O at 2.01 Å, where Zn had 4 O at 2.00 Å (of which 1 O is now 2.54 Å away), and lies 0.4 Å off the site. At a charge of +2, with one unpaired electron and 75% of the atoms' spin on one O, it has 4 O at 1.98 to 2.04 Å, where Zn had 4 O at 2.00 Å (of which 1 O is now 2.44 Å away), and lies 0.4 Å off the site. At a charge of 0, with one unpaired electron and 55% of the atoms' spin on one Au, it has 5 O at 2.08 to 2.30 Å, where Zn had 4 O at 2.00 Å. At a charge of +3, with two unpaired electrons and 90% of the atoms' spin on three O and one Au, it has 5 O at 1.93 to 2.18 Å, where Zn had 4 O at 2.00 Å. At a charge of −1, it has 2 O at 1.97 to 2.00 Å, where Zn had 4 O at 2.00 Å (of which 2 O are now 2.76 Å away), and lies 0.8 Å off the site.", "The defect's own relaxation in DD-RSH-CAM gained 0.38 eV at +3, 0.25 eV at +2, 0.12 eV at +1, 0.04 eV at 0 and 0.09 eV at −1.", "At a charge of 0 the defect can capture a hole from the valence-band top, which frees 2.81 eV. The atoms then move, by 5.6 amu^½ Å in mass-weighted distance, and give 1.37 eV to phonons, so the emission peaks at 1.44 eV. Of that relaxation, 0.33 eV is the correction for the cell's size, mostly for the ions' polarisation beyond it. The motion and its forces are only those within the cell. By the forces that set off that motion, the phonons' mean energy is 52 meV, and so the Huang–Rhys factor is 27. That makes the band 0.63 eV wide at half its height in the cold, and 0.72 eV at 300 K. The two states' parabolas cross 0.38 eV up, which is the classical barrier to capture without light. Any error in DD-RSH-CAM's gap passes into these energies. Stiff modes rule the phonons' mean energy, so the Huang–Rhys factor is a lower bound. This isn't the light of a transition within Au's own d or f shells, which wasn't calculated. This hybrid's light, as it's calculated here, wasn't checked against measurement.", "Where Au has a partly filled d or f shell, its levels are less sure, since its starting structures and spins come from semilocal functionals, and a hybrid too can misplace such a shell. That near the valence-band top, and at so high a charge, (+3/+2) may not lie in the gap at all, given the error of the correction for the cell's size.", "In our tests on oxides of Zn, Cd or main-group metals, DD-RSH-CAM's gap was usually wider than the measured one, in nine of them by 0.7 eV on average. So this gap may be too wide, and levels may lie nearer one edge or both than is given.", "The search can miss holes that are trapped on separate anions, and the hybrid was given a further start for them only where its notes say so, on one choice of atoms. So a state with several holes may lie lower than any here, by some tenths of an eV or more, which would move or add levels on the valence band's side."]}, "run_times": ["HSE06 single point, with a search for lower states, in our DFT code (63 atoms): 171 s on 8 vCPUs (AMD EPYC).", "HSE06 relaxation, with a search for lower states, in our DFT code (63 atoms): 124 s on 8 vCPUs (AMD EPYC).", "HSE06 band edges of the host in our DFT code (7 atoms): 11 s on 16 vCPUs (AMD EPYC).", "HSE06 relaxation of the host's own cell in our DFT code (7 atoms): 36 s on 8 vCPUs (AMD EPYC).", "HSE06 band edges of the host in our DFT code (7 atoms): 19 s on 8 vCPUs (AMD EPYC).", "HSE06 relaxation, with a search for lower states, in our DFT code, 5 runs (63 atoms): 20 to 49 s each on one H200.", "DD-RSH-CAM single point, with a search for lower states, in our DFT code (63 atoms): 296 s on 8 vCPUs (AMD EPYC).", "DD-RSH-CAM relaxation, with a search for lower states, in our DFT code (63 atoms): 214 s on 8 vCPUs (AMD EPYC).", "DD-RSH-CAM band edges of the host in our DFT code (7 atoms): 19 s on 16 vCPUs (AMD EPYC).", "DD-RSH-CAM relaxation of the host's own cell in our DFT code (7 atoms): 60 s on 8 vCPUs (AMD EPYC).", "DD-RSH-CAM band edges of the host in our DFT code (7 atoms): 63 s on 8 vCPUs (Intel Xeon).", "DD-RSH-CAM relaxation, with a search for lower states, in our DFT code, 4 runs (63 atoms): 25 to 57 s each on one H200.", "DD-RSH-CAM relaxation, with a search for lower states, in our DFT code (63 atoms): 28 s on one H100.", "HSE06 single point, with a search for lower states, in our DFT code (63 atoms): 14 s on one H200.", "DD-RSH-CAM single point, with a search for lower states, in our DFT code (63 atoms): 18 s on one H200.", "HSE06 single point of a reference in our DFT code, 2 runs (1 to 2 atoms): 15 to 28 s each on 8 vCPUs (AMD EPYC).", "r²SCAN single point, with a search for lower states, in our DFT code, 5 runs (63 atoms): 30 to 119 s each on 8 vCPUs (AMD EPYC, Intel Xeon).", "r²SCAN single point of a reference in our DFT code, 2 runs (1 to 2 atoms): 6 to 7 s each on 8 vCPUs (AMD EPYC, Intel Xeon).", "G₀W₀ of the host in our DFT code (7 atoms): 39 s on 16 vCPUs (AMD EPYC).", "G₀W₀ of a doped supercell in our DFT code, 2 runs (63 atoms): 77 to 121 s each on 16 vCPUs (AMD EPYC, Intel Xeon)."]}